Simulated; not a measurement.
{"formula": "Li2BiIO6", "space_group": "R-3", "property": "band gap", "method": {"name": "HSE06, without phonons or spin–orbit coupling, but for the values that name the coupling", "program": "dft", "known_error": "In our tests on 56 compounds of Tl, Pb or Bi, HSE06 without spin–orbit coupling missed the measured gap by 0.5 eV on average, and was usually too wide."}, "notes": ["The change that spin–orbit coupling makes to the gap is from HSE06 made self-consistent with it.", "In our tests on 16 gaps under 4 eV, HSE06 with the coupling was 0.2 eV narrower than measured on average, and it can be 1 eV narrower in an ionic crystal.", "Coordinates of k are in the reciprocal axes of the conventional cell."], "values": {"band_gap_eV": 3.23, "gap_type": "indirect", "valence_top_at": "zone-boundary point k = (0, 0.5, 1)", "conduction_bottom_at": "zone-boundary point k = (0.5, 0, 0.5)", "least_direct_gap_eV": 3.61, "least_direct_gap_at": "zone-boundary point k = (0, 0, 1.5)", "band_gap_with_spin_orbit_eV": 3.0, "least_direct_gap_with_spin_orbit_eV": 3.4}, "structure": {"cell": {"a": 5.187, "c": 15.623}, "sites": [["Li", "6c", 0, 0, 0.1965], ["Bi", "3a", 0, 0, 0], ["I", "3b", 0, 0, 0.5], ["O", "18f", 0.0105, 0.3056, 0.5679]], "relaxed_in": "r²SCAN", "starting_structure": "a calculated one from the Alexandria database"}, "ground_state": {"method": "r²SCAN", "program": "dft", "energy_above_hull_meV_per_atom": 13, "band_gap_eV": 2.43, "band_gap_with_spin_orbit_eV": 2.24, "magnetic_order": "none"}, "run_times": {"this_property": ["HSE06 single point with band energies, 2 runs (10 atoms): 14 s (81 k-points, bands at 4 k-points) and 16 s (50 k-points, bands at 2 k-points) on 16 vCPUs (Intel Xeon).", "HSE06+SOC single point with band energies (10 atoms, 50 k-points, bands at 2 k-points): 1.8 min on 16 vCPUs (Intel Xeon).", "Together these used 37 vCPU-minutes."]}}